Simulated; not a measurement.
{"formula": "U3O8", "space_group": "Ama2", "property": "Bader charges", "method": {"name": "r²SCAN+U (U = 1 eV on uranium), with Bader's analysis of the density", "program": "our DFT code", "known_error": "In our tests on over 100 crystals, our DFT code's and VASP's mean charges of an element differed by 0.01 e in the median, and by about 0.3 e at most, in perchlorates, where our DFT code's match a calculation with all the electrons."}, "notes": ["Sites are numbered by element in the order of the structure's list, and are given only where an element's atoms differ by 0.05 e or more.", "A Bader charge is not an oxidation state: in a salt it's usually smaller, and in an alloy it also counts how the atoms share the space.", "Our own script averages the atoms' charges, and gives any maximum of the density on a bond between two like atoms of a non-metal or metalloid to those atoms.", "The values leave out spin–orbit coupling.", "The remaining notes are on the crystal's structure and ground state.", "The ground state's moments on uranium are the spins alone, without the orbital moments that spin–orbit coupling brings. The real moments on uranium, and their order, may be quite different, or they may vanish.", "In our tests on UO₂, CeO₂ and CeF₃, the gap in r²SCAN+U was about 1 to 3 eV too narrow (against the measured gaps in Chen and Kaltsoyannis, J. Phys. Chem. C 126, 11426, 2022; Lukens et al., Chemical Science, 2023; and Itoh et al., Journal of Luminescence, 2009).", "With spin–orbit coupling a gap in r²SCAN+U is usually too narrow, so it needn't be nearer the real one than the gap without.", "r²SCAN+U can choose the wrong magnetic order, or give one to a crystal that really has none.", "With a U, an order of the f orbitals can distort a crystal far more than it really does."], "caution": "The crystal's structure or ground state is in some doubt; see the notes after the results.", "structure": {"cell": {"a": 8.316, "b": 12.002, "c": 6.736}, "sites": [["U", "4b", 0.25, 0.0002, 0], ["U", "4b", 0.25, 0.1719, 0.4707], ["U", "4b", 0.25, 0.3251, 0.9667], ["O", "4a", 0, 0, 0.0057], ["O", "4b", 0.25, 0.0018, 0.3836], ["O", "4b", 0.25, 0.1304, 0.7692], ["O", "4b", 0.25, 0.1712, 0.1525], ["O", "4b", 0.25, 0.3307, 0.6389], ["O", "4b", 0.25, 0.3808, 0.2602], ["O", "8c", 0.016, 0.3219, 0.9625]], "relaxed_in": "r²SCAN+U (U = 1 eV on uranium)", "starting_structure": "a calculated one from the Materials Project"}, "values": {"mean_charges_e": {"U": 2.99, "O": -1.12}, "charges_of_unlike_sites_e": {"U1": 2.94, "U2": 2.93, "U3": 3.1, "O1": -1.11, "O2": -1.16, "O3": -1.15, "O4": -1.15, "O5": -1.15, "O6": -1.13, "O7": -1.06}, "mean_basin_volumes_Å3": {"U": 14.9, "O": 15.4}}, "ground_state": {"method": "r²SCAN+U", "program": "our DFT code", "energy_above_hull_meV_per_atom": 0, "magnetic_order": "ferrimagnetic", "kind_of_order_is_decided_in_this_method": false}, "notes_on_the_results": {"notes": ["The remaining notes are on the crystal's structure and ground state.", "The crystal's relaxation began in space group P-62m with 11 atoms in the primitive cell, and didn't keep that symmetry.", "Its opposed U moments are equal, as in an antiferromagnet, and it counts as ferrimagnetic only because no symmetry relates their sites.", "Against the structure on which the magnetic orders were first compared, the lowest one's relaxation strains the crystal by up to 1.7% and shifts atoms by up to 0.14 Å."]}, "run_times": {"this_property": ["Our DFT code, r²SCAN+U single point with Bader charges (22 atoms, 144 k-points, spin-polarised): 2.1 min on 16 vCPUs (AMD EPYC)."]}}